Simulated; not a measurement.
{"formula": "Nb6PtSb", "space_group": "Pm-3", "property": "electric field gradients and quadrupole couplings", "method": {"name": "r²SCAN", "program": "dft", "known_error": "In our tests on 74 crystals, none a known magnet or with a U, 83 quadrupole couplings lay typically 10% from the measured ones, but small ones can be far off, and in four salts with nearly degenerate d orbitals Fe's Mössbauer splittings were mostly 1.6 to 3 times too large."}, "notes": ["The gradients are for atoms at rest. Vzz is the tensor's principal value of largest size. A coupling is the size of eQVzz/h, for the isotope's tabulated quadrupole moment Q (Stone, IAEA, INDC(NDS)-0833, 2021).", "Spin–orbit coupling is left out, which can move the gradients at and beside Pt and Sb. In our tests it moved some heavy elements' by next to nothing, and Bi's in Bi₂Se₃ by over half.", "The gradients are those of the magnetic state, whose order, uneven filling of the orbitals or slight distortion can give a site a gradient or an asymmetry that the structure's symmetry forbids. Where it makes a site's atoms differ, the largest is given. An NQR line leaves out the hyperfine field of that order, which would split it."], "caution": "The crystal's structure or ground state is in some doubt; see the notes after the results.", "values": {"sites": {"Nb": {"Vzz_1e21_V_per_m2": -6.68, "asymmetry": 0.35, "Vzz_axis": "along ⟨100⟩", "isotope": "93Nb", "quadrupole_coupling_size_MHz": 51.7, "highest_NQR_line_MHz": 8.52}, "Pt": {"Vzz_1e21_V_per_m2": 0.0}, "Sb": {"Vzz_1e21_V_per_m2": 0.0}}}, "structure": {"cell": {"a": 5.23}, "sites": [["Nb", "6f", 0.246, 0, 0.5], ["Pt", "1a", 0, 0, 0], ["Sb", "1b", 0.5, 0.5, 0.5]], "relaxed_in": "r²SCAN", "starting_structure": "a calculated one, made by putting other elements into a structure from the Materials Project or the Crystallography Open Database and relaxing it with the learned potential PET-OMat"}, "ground_state": {"method": "r²SCAN", "program": "dft", "energy_above_hull_meV_per_atom": 78, "magnetic_order": "ferromagnetic", "kind_of_order_is_decided_in_this_method": false}, "notes_on_the_results": {"notes": ["By Löwdin's projections, Nb's d orbitals hold 4.39 electrons, and dxy + dx²−y² − (dxz + dyz)/2 − dz² is +0.14, with z along the axis of Vzz. These counts move charge from anions to cations, so they compare only between sites with like neighbours, and to about 0.03 electron. A positive imbalance makes Vzz more positive, but uneven p orbitals, which aren't counted, often outweigh it.", "The remaining notes are on the crystal's structure and ground state.", "The magnetic order is undecided, since the lowest states are too close to rank with confidence. DFT often gives a metal weak moments that the real one lacks, so this one's may not be real."]}, "run_times": {"this_property": ["r²SCAN single point with electric field gradients, 2 runs (8 atoms, spin-polarised): 23 s (1,372 k-points) and 35 s (2,662 k-points) on 16 vCPUs (AMD EPYC).", "r²SCAN single point (8 atoms, 686 k-points, spin-polarised): 50 s on 4 vCPUs (AMD EPYC).", "Together these used 19 vCPU-minutes."]}}